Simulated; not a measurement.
{"property": "adsorption energy beyond DFT", "adsorbate": "N", "adsorbate_name": "nitrogen atom", "adsorbate_formula": "N", "surface": "Mo(110), with half a layer of O in threefold hollows (2×1)", "series": ["Adsorption of single atoms on Mo(110), with half a layer of O in threefold hollows (2×1), changing the element", "Adsorption of NHx on Mo(110), with half a layer of O in threefold hollows (2×1), changing the number of H", "Adsorption of N on metals with adsorbed O, changing the metal, with its usual cover of O", "Adsorption of N on the metals, nitrides and oxides that meet in selective deposition, changing the surface"], "definition": "The energy of the slab with one adsorbate, less those of the relaxed clean slab and the free adsorbate, so that a negative one means binding. It has no zero-point, thermal or spin–orbit term.", "slab": "The slab was cut from the bulk crystal, with 4 atomic layers. The lowest 2 are held at the bulk's places. Its cell has 64 Mo and 8 O, and one adsorbate on one side, which is 0.89 per nm².", "structures": "A value beyond DFT is from single points on r²SCAN+rVV10's lattice and structures, and not at its own minimum. The structure with the adsorbate is the lowest found in which it stays whole, from poses that learned potentials proposed. It is bonded to 4 Mo of the surface.", "methods": {"RPA": "Exact exchange and the RPA's correlation on PBEsol's orbitals, with PAW, cutoffs of 570 eV for the orbitals and 200 eV for the response, and the DFT code's own corrections for that cutoff and for the mesh. It takes the whole slab, without spin, in a cell 20 Å high, with a shifted 2×2 mesh, and the free adsorbate in a box, spin-polarised, with 3 unpaired electrons. The slab has Fermi–Dirac smearing of 0.1 eV.", "the functionals": "Plane-wave PAW DFT, with a dipole correction and Gaussian smearing of 0.2 eV, extrapolated to none. r²SCAN+rVV10 relaxed the slabs at a cutoff of 570 eV with a Γ-centred 3×3 mesh. rev-vdW-DF2, vdW-DF2 and RPBE each relaxed the lowest structure and its references again, with no search of its own (so a looser form may be lower in it) and with the slab scaled to its own lattice, at 510 eV (570 for vdW-DF2). The free adsorbate is in a box, at Γ with 0.01 eV of smearing. The DFT code's cutoffs are the middle of a smooth edge, and its single points have its search for lower electronic states. The slab's runs have no spin, and that with the adsorbate was tested for a magnetic state."}, "known_errors": {"beyond DFT": "This sort of face and adsorbate is unchecked against measurements. Against 14 measured energies of H, O, I, CH₃, CO and NO on late transition metals, RPA erred by 0.12 eV (6%) on average, which met our marks; r²SCAN+rVV10 erred by 0.54 eV (27%) in the same cases. In tests of convergence alone, a finer mesh or a higher response cutoff moved the RPA by 0.01 eV (1%) on average.", "the functionals": "This sort of face wasn't checked against measurements. On others r²SCAN+rVV10 mostly bound small adsorbates too strongly, with mean errors of 23% for atoms, radicals and CO on bare metals, 31% for other molecules there and 41% on bare conducting compounds. Against the RPA on its own structures, on Cu, Ru, Mo and TiN, r²SCAN+rVV10 bound molecules more strongly by 0.42 eV on average (44%, in 38 cases), and atoms and radicals by 0.45 eV (12%, in 17). rev-vdW-DF2 did so by 21% and 13%. In 70 random cases, two searches that were at least as thorough as this one differed by over 0.05 eV in five (by up to 1.2 eV, or about 50%), and in a sixth only one of them found a minimum with the molecule whole. So a lower structure is missed in a few per cent or more. In 25 cases, 1.3 to 2 times the area moved the energy by 0.02 eV on average (1%), and 0.19 at most. On ten metallic faces two more held layers moved CO's and O's energies by 0.06 eV on average (2%), and by 0.13 at most."}, "notes": ["The pattern of O is borrowed from W(110)."], "adsorption_energy_eV": {"RPA": -5.66, "r²SCAN+rVV10": -5.98, "rev-vdW-DF2": -6.28, "vdW-DF2": -5.8, "RPBE": -5.75}, "agreement": "All the methods agree on the sign.", "structure": {"about": "In Å, from the slab's nearest atom, with z along the outward normal.", "cell_ang": [[10.891, 0.0, 0.0], [-3.63, 10.268, 0.0], [0.0, 0.0, 25.0]], "adsorbate": ["N -0.96 -1.56 0.68"], "nearest_atoms_of_the_slab": ["Mo 0.00 0.00 0.00", "Mo -2.03 -3.15 0.05", "Mo -2.63 -0.49 0.18", "Mo 0.62 -2.83 -0.06", "O -3.45 -2.15 1.19", "Mo -1.00 -1.60 -2.26", "O 2.10 -1.97 1.09", "O 1.42 0.70 1.19", "O -2.46 -4.74 1.17", "O -4.11 0.48 1.07"]}, "run_times": ["the RPA on PBEsol's orbitals, in the DFT code, 2 runs (72 to 73 atoms): 146 to 159 s each on one H200.", "the RPA on PBEsol's orbitals, for the free adsorbate, in the DFT code (1 atoms): 12 s on one H200."]}